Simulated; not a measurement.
{"formula": "SrMg2Br6", "space_group": "P-31m", "property": "relaxed structure and formation energy", "method": {"name": "r²SCAN+rVV10", "program": "dft"}, "notes": ["A learned potential took the relaxation's first steps, and DFT finished it. No distortion of lower symmetry was looked for, except any that an order of spins or orbitals brings, so the crystal may be unstable against one.", "The hull is built from a list of measured and predicted phases of these elements, in the same method. Most of those were relaxed by a learned potential and then loosely by DFT, which in a few left the potential's cell as it was.", "The formation energy is relative to fcc Sr (ferromagnetic in r²SCAN+rVV10, unlike the real metal; the moments lower that metal by about 8 meV per Sr atom), hcp Mg and solid Br₂.", "Our list of phases has no other structure of this formula, so none was compared.", "The gap of a halide in r²SCAN+rVV10 is typically 25 to 35% too narrow, by our tests."], "structure": {"cell": {"a": 6.856, "c": 6.55}, "sites": [["Sr", "1a", 0, 0, 0], ["Mg", "2d", "1/3", "2/3", 0.5], ["Br", "6k", 0.3627, 0, 0.2683]], "relaxed_in": "r²SCAN+rVV10", "before_relaxation": {"source": "a calculated one from the Alexandria database", "space_group": "P-31m", "cell": {"a": 6.959, "c": 6.67}, "sites": [["Sr", "1a", 0, 0, 0], ["Mg", "2d", "1/3", "2/3", 0.5], ["Br", "6k", 0.3623, 0, 0.271]]}}, "values": {"formation_energy_eV_per_atom": -1.915, "energy_above_hull_meV_per_atom": 33, "cohesive_energy_eV_per_atom": 3.52, "band_gap_eV": 4.99, "gap_is_direct": false, "least_direct_gap_eV": 5.0, "density_g_per_cm3": 3.83, "volume_Å3_per_atom": 29.63, "magnetic_order": "none", "dimensions_of_bonding": 3, "is_polar": false, "nearest_neighbours_Å": {"Mg–Br": 2.67, "Sr–Br": 3.05}, "neighbours": {"Sr": "6 Br at 3.05 Å [SrBr₆ octahedron]", "Mg": "6 Br at 2.67 Å [MgBr₆ octahedron, angles 84 to 95°]", "Br": "2 Mg at 2.67 Å (96° apart) and 1 Sr at 3.05 Å"}, "shortest_distances_of_other_pairs_Å": {"Mg–Mg": 3.96}, "lowest_mixture_of_other_formulas": [{"formula": "MgBr2", "space_group": "P-3m1", "share_of_atoms": 0.667, "formation_energy_eV_per_atom": -1.71, "structure_is_from": "the Materials Project"}, {"formula": "SrBr2", "space_group": "P4/n", "share_of_atoms": 0.333, "formation_energy_eV_per_atom": -2.424, "structure_is_from": "the Materials Project"}], "energy_above_that_mixture_meV_per_atom": 33}, "notes_on_the_results": {"notes": ["Through its 6 Br, Sr shares corners with 12 Mg. Through its 6 Br, Mg shares edges with 3 Mg, and corners with 6 Sr.", "No moments survive from a start with parallel spins.", "The band gap is indirect, from a point near k = (0.17, 0.11, 0) to Γ. At their nearest, the two edges' k-points lie 0.26 Å⁻¹ apart. The least direct gap lies at Γ. Here k is in the reciprocal axes of the conventional cell."], "on_the_method": {"known_error": "On compounds with a large volume per atom in our tests, it missed measured formation enthalpies by 0.06 eV per atom and volumes by 1.7% on average. Its competing phases and elements may have used any of our builds. Put on one zero, their energies agreed within 0.13 meV per atom in nine of ten, but about one magnetic run in fifty ended in another state."}}, "run_times": {"relaxation_and_ground_state": ["The learned potential PET-MAD, first guess at the structure, which DFT may not use (9 atoms): 10 s on 4 vCPUs (AMD EPYC).", "r²SCAN+rVV10 single point, 2 runs (9 atoms): 7 s (4×4×4 k-mesh, spin-polarised) and 7 s (150 k-points) on 4 vCPUs (Intel Xeon).", "r²SCAN+rVV10 relaxation (9 atoms, 4×4×4 k-mesh, 4 steps): 14 s on 4 vCPUs (Intel Xeon).", "r²SCAN+rVV10 single point with band energies, 2 runs (9 atoms, 4×4×4 k-mesh): 7 s (bands at 15 k-points) and 11 s (bands at 49 k-points) on 4 vCPUs (Intel Xeon).", "Together these used 3.7 vCPU-minutes."]}}